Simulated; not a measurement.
{"formula": "Fe8GaGe2", "space_group": "Immm", "property": "orbital make-up of the electronic states", "method": {"name": "r²SCAN, with Löwdin's projections of the states", "program": "our DFT code", "known_error": "In our tests on 61 crystals, our DFT code and VASP agreed within 0.05 eV on a centre and 1 point on a share nine times in ten, but another choice of orbitals often changes a share by 10 to 60% of itself, and typically moves a centre by 0.1 eV, or by 0.3 for an early metal's d and 0.7 for a metal's p."}, "notes": ["Our DFT code projects the states on free atoms' orbitals, made orthogonal by Löwdin's method, and our own script averages over energy, so counts and shares are approximate.", "A shell's centre is the mean energy of the middle 80% of its filled states, over all its element's atoms, and its marks are the means around their 10% and 90% points. Its count includes its share of the bonds, so a formally empty shell has one too.", "Energies are from the Fermi level, and states are counted down to −12 eV, or −17 for Ga 4s, Ga 4p, Ge 4s and Ge 4p. A shell may have gaps between its marks, so its centre is a mean and needn't be a level. Weight in a distant band can pull a mark far out, and the centre too.", "Densities of states are of both spins, and are converged to about 5%, except beside narrow peaks and in dips. Those at the Fermi level are averaged over about 0.1 eV, so beside a steep edge they take in its tail.", "The rest of the states lies in shells that aren't named, such as most elements' outer s, or in no orbital, as between the atoms. Most metals' empty p shells aren't projected on, so their neighbours' counts and shares take in part of that weight.", "The remaining notes are on the crystal's structure and ground state.", "r²SCAN puts the magnetic metals Cr, Fe and Co too low in energy beside many of their compounds, so one that has been made can seem unstable, most of all where that element is among its competing phases.", "r²SCAN can give a metal moments that are too large, or that the real one lacks, and can choose the wrong order."], "values": {"filled_shells": {"Fe 3d": {"electrons_per_atom": 6.8, "centre_eV": -2.78, "lower_mark_eV": -4.8, "upper_mark_eV": -1.0}, "Ga 4s": {"electrons_per_atom": 1.3, "centre_eV": -7.84, "lower_mark_eV": -9.4, "upper_mark_eV": -3.4}, "Ga 4p": {"electrons_per_atom": 2.8, "centre_eV": -3.94, "lower_mark_eV": -6.8, "upper_mark_eV": -1.1}, "Ge 4s": {"electrons_per_atom": 1.5, "centre_eV": -9.89, "lower_mark_eV": -11.3, "upper_mark_eV": -4.3}, "Ge 4p": {"electrons_per_atom": 3.3, "centre_eV": -4.32, "lower_mark_eV": -6.5, "upper_mark_eV": -1.3}}, "states_at_the_fermi_level_per_eV_per_atom": 0.5, "mean_states_per_eV_per_atom_in_ranges_from_the_fermi_level": {"−1.5 to 0 eV": 0.75, "−0.3 to 0 eV": 0.47, "0 to 0.3 eV": 0.45, "0 to 1.5 eV": 0.77}, "shares_at_the_fermi_level_percent": {"Fe 3d": 73, "Ge 4p": 11, "Ga 4p": 5, "Ge 4s": 1, "Ga 4s": 1, "the rest": 9}, "states_at_the_fermi_level_per_eV_per_atom_of_its_element": {"Fe 3d": 0.51, "Ga 4s": 0.035, "Ga 4p": 0.28, "Ge 4s": 0.037, "Ge 4p": 0.31}}, "structure": {"cell": {"a": 3.729, "b": 7.104, "c": 10.663}, "sites": [["Fe", "4g", 0, 0.269, 0], ["Fe", "4i", 0, 0, 0.161], ["Fe", "8l", 0, 0.2385, 0.3366], ["Ga", "2b", 0, 0.5, 0.5], ["Ge", "4j", 0.5, 0, 0.3278]], "relaxed_in": "r²SCAN", "starting_structure": "a calculated one from the Alexandria database"}, "ground_state": {"method": "r²SCAN", "program": "our DFT code", "energy_above_hull_meV_per_atom": 97, "magnetic_order": "ferromagnetic"}, "notes_on_the_results": {"notes": ["Within 1.5 eV of the Fermi level the density of states, per eV and atom and averaged over about 0.1 eV, is highest (1.27) at −1.40 eV. Within 1.5 eV of the Fermi level it is lowest (0.42) at +0.25 eV."]}, "run_times": {"this_property": ["Our DFT code, r²SCAN single point with density of states (11 atoms, 11×11×11 k-mesh, 20×20×20 k-mesh for the density of states, spin-polarised): 3.3 min on 16 vCPUs (AMD EPYC)."]}}